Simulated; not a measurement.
{"formula": "Tl3WF6", "space_group": "C2/m", "property": "relaxed structure and formation energy", "method": {"name": "r²SCAN+U (U = 3 eV on W)", "program": "dft", "known_error": "On oxides and halides with a U in our tests, it missed measured formation enthalpies by 0.03 eV per atom and volumes by 1% on average. Its competing phases and elements may have used any of our builds. Put on one zero, their energies agreed within 0.13 meV per atom in nine of ten, but about one magnetic run in fifty ended in another state."}, "notes": ["The values with spin–orbit coupling rest on a further run, with no atom moved and the spins started along c. All the others leave it out.", "The hull is built from a list of measured and predicted phases of these elements, in the same method. Most of those were relaxed by a learned potential and then loosely by DFT, which in a few left the potential's cell as it was.", "The energies of the metals with a U, and of O₂, F₂ and Cl₂, each have a shift that is fitted to measured formation enthalpies.", "In our tests on fluorides of Cr and Co, the method favoured the metal's higher valence by about 0.2 eV per metal atom, which bears on the energy above the hull.", "A label such as Tl1 counts that element's sites, in the structure's order.", "The formation energy is relative to hcp Tl, W's fitted energy and F₂'s fitted energy.", "The formation energy isn't corrected for spin–orbit coupling.", "The gap in r²SCAN+U may be too narrow, but a U on Mo or W can also open a gap in a crystal that is really a metal.", "The magnetic orders were compared without spin–orbit coupling, which is strong on W, and can change which is lowest.", "r²SCAN+U can choose the wrong magnetic order, or give one to a crystal that really has none."], "caution": "Some of these results are doubtful; see the notes after them.", "values": {"formation_energy_eV_per_atom": -2.188, "energy_above_hull_meV_per_atom": 26, "band_gap_eV": 1.7, "gap_is_direct": false, "least_direct_gap_eV": 1.76, "density_g_per_cm3": 7.86, "volume_Å3_per_atom": 19.24, "magnetic_order": "ferromagnetic", "kind_of_order_is_decided_in_this_method": false, "net_moment_μB_per_formula_unit": 3.0, "band_gap_with_spin_orbit_eV": 1.51, "dimensions_of_bonding": 3, "is_polar": false, "nearest_neighbours_Å": {"W–F": 2.07, "Tl–F": 2.7}, "neighbours": {"Tl1": "6 F (4 at 2.72 and 2 at 2.73 Å) [TlF₆ octahedron, angles 74 to 106°]", "Tl2": "7 F at 2.70 to 3.16 Å [2 more F at 3.55 Å]", "W": "6 F (2 at 2.07 and 4 at 2.08 Å) [WF₆ octahedron, angles 86 to 94°]", "F1": "1 W at 2.07 Å and 4 Tl (1 at 2.73, 1 at 2.96 and 2 at 3.16 Å)", "F2": "1 W at 2.08 Å and 3 Tl (1 at 2.70, 1 at 2.72 and 1 at 2.78 Å)"}, "shortest_distances_of_other_pairs_Å": {"Tl–W": 3.79, "Tl–Tl": 3.9}, "lowest_mixture_of_other_formulas": [{"formula": "Tl3WF7", "space_group": "R3m", "share_of_atoms": 0.825, "formation_energy_eV_per_atom": -2.34, "structure_is_from": "Alexandria"}, {"formula": "TlF", "space_group": "Pbcm", "share_of_atoms": 0.15, "formation_energy_eV_per_atom": -1.893, "structure_is_from": "the Materials Project"}, {"formula": "W", "share_of_atoms": 0.025}], "energy_above_that_mixture_meV_per_atom": 26}, "structure": {"cell": {"a": 10.854, "b": 6.131, "c": 6.82, "beta": 122.01}, "sites": [["Tl", "2a", 0, 0, 0], ["Tl", "4i", 0.2411, 0, 0.7274], ["W", "2d", 0, 0.5, 0.5], ["F", "4i", 0.295, 0, 0.2008], ["F", "8j", 0.0757, 0.2673, 0.3663]], "relaxed_in": "r²SCAN+U (U = 3 eV on W)", "before_relaxation": {"source": "a calculated one from the Alexandria database", "space_group": "C2/m", "cell": {"a": 11.233, "b": 6.499, "c": 6.801, "beta": 123.48}, "sites": [["Tl", "2a", 0, 0, 0], ["Tl", "4i", 0.2444, 0, 0.7253], ["W", "2d", 0, 0.5, 0.5], ["F", "4i", 0.293, 0, 0.1842], ["F", "8j", 0.0708, 0.2722, 0.3615]]}}, "notes_on_the_results": {"notes": ["DFT reaches this structure both by itself and after a learned potential has taken the relaxation's first steps. No distortion of lower symmetry was looked for, except any that an order of spins or orbitals brings, so the crystal may be unstable against one.", "The lowest orders that were compared lie within 1 meV per magnetic atom of each other, so in this method the crystal would order only below about 10 K, if at all, unless other pairs of spins couple more strongly.", "Through its 6 F, Tl1 shares edges with 6 Tl, and corners with 2 Tl (Tl–F–Tl 87°) and 6 W. Through its 7 F, Tl2 shares edges with 7 Tl and 3 W, and corners with 3 Tl and 1 W. Through its 6 F, W shares edges with 6 Tl, and corners with 8 Tl.", "Another structure of this formula, one built by analogy with a form of Tl₃CrF₆, in space group Fm-3m, lies 54 meV per atom above the crystal.", "The lowest calculated mixture of competing phases rests on the fitted energy of W, with which that metal's compounds are usually off by 0.1 eV for each of its atoms, and seldom by over 0.3. Alloys and other metal-rich compounds of W are left out in r²SCAN+U, and one of them might lower the mixture.", "The magnetic order is undecided, since the lowest states are too close to rank with confidence.", "The gap depends on the order: in r²SCAN+U and on the same k-points, another state, with opposed spins and no net moment, has a gap that is 0.15 eV wider.", "Occupations of the d shells' natural orbitals, out of 1 for each spin, with U = 3 eV on W: W, majority 0.99 × 3, 0.22 × 2 and minority 0.20, 0.19, 0.09, 0.08 × 2.", "The band gap is indirect, from the zone-boundary point k = (1, 0, 0) to a point near k = (0.75, 0.28, 0.22). Both edges of the gap belong to the majority spin. The least direct gap within one spin lies at a point near k = (0.75, 0.28, 0.22). Here k is in the reciprocal axes of the conventional cell."]}, "run_times": {"relaxation_and_ground_state": ["The learned potential PET-MAD, first guess at the structure, which DFT may not use (10 atoms): 12 s on 4 vCPUs (Intel Xeon).", "r²SCAN+U single point, 10 runs: from 13 s (10 atoms, 48 k-points, light settings) to 30 s (20 atoms, 30 k-points, spin-polarised, light settings) on 4 vCPUs (Intel Xeon), summing to 3.0 min.", "r²SCAN+U single point, 2 runs (20 atoms, spin-polarised, light settings): 5 s (24 k-points) and 12 s (30 k-points) on 16 vCPUs.", "r²SCAN+U relaxation, 4 runs (spin-polarised): from 9 s (10 atoms, 192 k-points, 2 steps) to 28 s (20 atoms, 108 k-points, 2 steps) on 16 vCPUs, summing to 84 s.", "r²SCAN+U relaxation (10 atoms, 3×3×3 k-mesh, spin-polarised, 5 steps): 19 s on 4 vCPUs (Intel Xeon).", "r²SCAN+U single point with band energies, 2 runs (10 atoms, 216 k-points, spin-polarised): 12 s (bands at 23 k-points) and 22 s (bands at 107 k-points) on 16 vCPUs (Intel Xeon).", "r²SCAN+U single point with band energies (10 atoms, 36 k-points, bands at 17 k-points, spin-polarised): 17 s on 4 vCPUs (Intel Xeon).", "r²SCAN+U+SOC single point with band energies, 2 runs (10 atoms, 36 k-points): 14 s (bands at 17 k-points) and 20 s (with a search for the band edges over many further k-points) on 16 vCPUs (Intel Xeon).", "Together these used 60 vCPU-minutes."]}}